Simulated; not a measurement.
{"formula": "Ni2S3", "space_group": "R-3c", "property": "magnetic ordering temperature, exchange couplings and magnons", "method": {"name": "r²SCAN linear response, with a classical Monte Carlo", "program": "The DFT code and UppASD 6.0.2"}, "notes": ["The spins are turned slightly, with all the electrons free to relax, and the energy is mapped on E = −Σ J e·e over pairs of unit vectors, so a positive J favours parallel spins.", "The Curie–Weiss temperature is much rougher than an ordering temperature, and can have the wrong sign where couplings compete.", "A coupling's neighbours are the number of such pairs that an atom of its first site has, on average.", "The remaining notes are on the crystal's structure and ground state.", "Without a U, r²SCAN can turn an insulating sulfide or selenide with moments into a metal, as r²SCAN did GaV₄S₈ in our tests, though most such metals had no gap in HSE06 either."], "caution": "Some of these results are doubtful; see the notes after them.", "structure": {"cell": {"a": 5.79, "c": 15.363}, "sites": [["Ni", "12c", 0, 0, 0.1529], ["S", "18e", 0.3058, 0, 0.25]], "relaxed_in": "r²SCAN", "starting_structure": "a calculated one from the Alexandria database"}, "values": {"neel_temperature_K": 84, "mean_field_temperature_K": 126, "curie_weiss_temperature_K": -72, "model_keeps_the_order": true, "magnon_bandwidth_meV": 201, "mean_spins_with_what_they_induce_μB": {"Ni": 0.62}, "chief_couplings": [{"pair": "Ni–Ni", "distance_Å": 2.98, "neighbours": 1, "spins": "opposed", "J_meV": -1.71}, {"pair": "Ni–Ni", "distance_Å": 3.37, "neighbours": 3, "spins": "opposed", "J_meV": -2.11}, {"pair": "Ni–Ni", "distance_Å": 3.97, "neighbours": 3, "spins": "opposed", "J_meV": -2.15}, {"pair": "Ni–Ni", "distance_Å": 4.21, "neighbours": 6, "spins": "parallel", "J_meV": 4.21}, {"pair": "Ni–Ni", "distance_Å": 4.7, "neighbours": 1, "spins": "opposed", "J_meV": -2.37}, {"pair": "Ni–Ni", "distance_Å": 5.79, "neighbours": 6, "spins": "parallel", "J_meV": -0.8}, {"pair": "Ni–Ni", "distance_Å": 6.51, "neighbours": 6, "spins": "opposed", "J_meV": -1.52}, {"pair": "Ni–Ni", "distance_Å": 7.46, "neighbours": 3, "spins": "opposed", "J_meV": 2.07}, {"pair": "Ni–Ni", "distance_Å": 7.46, "neighbours": 3, "spins": "opposed", "J_meV": -1.61}]}, "ground_state": {"method": "r²SCAN", "program": "dft", "energy_above_hull_meV_per_atom": 94, "magnetic_order": "antiferromagnetic"}, "notes_on_the_results": {"notes": ["The state that began with all its spins parallel has lost its moments, and lies 9.3 meV per spin above this order in r²SCAN, which is far less than parallel spins do in the model. So its spins don't follow the model, and none of these values can be relied on.", "In this calculation it is a metal.", "All of one atom's couplings add up to: Ni +32.6 meV. In such a sum each counts as positive where it favours this order. The model fades them out between 12 and 24 Å, and each sum is of the faded ones, though the chief couplings are given whole. Couplings that aren't listed change these sums markedly. In the model, parallel spins lie 26 meV per spin above this order, with the structure held.", "In the model this order is stable against every small turn, so no spiral, canting or other order lies lower.", "Moments this small change their size as they turn, which the model leaves out, so the temperatures may be wrong by a factor of two or more. Couplings that oppose this order cancel 63% of those that favour it. The Monte Carlo's figure is sensitive to errors in that share.", "The magnons are from linear spin-wave theory without anisotropy, and long waves travel at 34 km/s. But the long waves depend too much on distant couplings for that to be given as a value. The higher magnons would be broadened by the electrons' spin flips. The model holds these small moments at a fixed size, so its magnons may be far off.", "The response is on a k-mesh of 729 points, with a smearing of 0.1 eV.", "A metal's distant couplings converge slowly. In our test on 142 metals of up to 16 atoms, by the force theorem, a k-mesh 1.5 times as fine, with the couplings faded out by 36 Å, changed the mean-field temperature by a median 1%. It changed those stiffnesses and magnon speeds that we would give as values by a median 3%, and one in ten by over 14%, and it reversed the order's stability against small turns in 9 of the metals.", "The remaining notes are on the crystal's structure and ground state.", "DFT often gives a metal weak moments that the real one lacks, so this one's may not be real."]}, "run_times": {"this_property": ["r²SCAN single point (10 atoms, 100 k-points, spin-polarised, light settings): 19 s on 4 vCPUs (Intel Xeon).", "r²SCAN single point with exchange couplings (10 atoms, 9×9×9 k-mesh, spin-polarised): 8.5 min on 8 vCPUs (Intel Xeon).", "UppASD, classical Heisenberg Monte Carlo temperature scan with the model's ground state and spin waves (4 spins and 3,108 couplings per cell, supercells of some thousands of spins): 6.7 min on 4 vCPUs (AMD EPYC).", "Together these used 96 vCPU-minutes."]}}